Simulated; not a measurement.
{"formula": "Cs3PaSe3", "space_group": "C2/m", "property": "Bader charges", "method": {"name": "r²SCAN+rVV10, with Bader's analysis of the density", "program": "our DFT code", "known_error": "In our tests on over 100 crystals, our DFT code's and VASP's mean charges of an element differed by 0.01 e in the median, and by about 0.3 e at most, in perchlorates, where our DFT code's match a calculation with all the electrons."}, "notes": ["Sites are numbered by element in the order of the structure's list, and are given only where an element's atoms differ by 0.05 e or more.", "A Bader charge is not an oxidation state: in a salt it's usually smaller, and in an alloy it also counts how the atoms share the space.", "Our own script averages the atoms' charges, and gives any maximum of the density on a bond between two like atoms of a non-metal or metalloid to those atoms.", "The values leave out spin–orbit coupling.", "The remaining notes are on the crystal's structure and ground state.", "Few compounds of Pa have been made, so a missing competing phase is likelier than usual.", "A partly filled 5f shell has several states in r²SCAN, and a calculation can end in one that is up to 0.1 eV per atom above the lowest, with another gap and another ranking of the magnetic orders.", "r²SCAN puts the filled 5f levels of protactinium too high and the empty ones too low, so the real gap may be much wider than r²SCAN's.", "r²SCAN+rVV10 can choose the wrong magnetic order, or give one to a crystal that really has none."], "caution": "The crystal's structure or ground state is in some doubt; see the notes after the results.", "structure": {"cell": {"a": 9.47, "b": 13.734, "c": 9.57, "beta": 108.58}, "sites": [["Cs", "4g", 0, 0.1664, 0], ["Cs", "4h", 0, 0.303, 0.5], ["Cs", "4i", 0.392, 0, 0.1237], ["Pa", "4i", 0.1145, 0, 0.619], ["Se", "4i", 0.1752, 0, 0.3455], ["Se", "8j", 0.2234, 0.3507, 0.2121]], "relaxed_in": "r²SCAN+rVV10", "starting_structure": "a calculated one from the Alexandria database"}, "values": {"mean_charges_e": {"Cs": 0.77, "Pa": 1.45, "Se": -1.26}, "charges_of_unlike_sites_e": {"Se1": -1.22, "Se2": -1.27}, "mean_basin_volumes_Å3": {"Cs": 41.6, "Pa": 27.1, "Se": 47.5}}, "ground_state": {"method": "r²SCAN+rVV10", "program": "our DFT code", "energy_above_hull_meV_per_atom": 98, "magnetic_order": "ferromagnetic", "kind_of_order_is_decided_in_this_method": false}, "notes_on_the_results": {"notes": ["The remaining notes are on the crystal's structure and ground state.", "The ground state's moments on protactinium are the spins alone, without the orbital moments that spin–orbit coupling brings. The real moments on protactinium, and their order, may be quite different, or they may vanish.", "The magnetic order is undecided, since the lowest states are too close to rank with confidence.", "The gap depends on the order: in r²SCAN+rVV10 and on the same k-points, another state, with opposed spins and no net moment, has a gap that is 0.09 eV wider."]}, "run_times": {"this_property": ["Our DFT code, r²SCAN+rVV10 single point with Bader charges (14 atoms, 84 k-points, spin-polarised): 87 s on 16 vCPUs (Intel Xeon)."]}}